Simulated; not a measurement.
{"formula": "BaV2O6", "space_group": "C222", "property": "vacancy", "of": {"defect": "Ba vacancy", "charge": 0}, "method": {"name": "r²SCAN supercell, relaxed in a fixed cell", "program": "dft", "known_error": "In 25 pure metals the vacancy's energy was 0.3 eV from the measured one on average and up to 1.1 eV off, and five vacancies other than O's in compounds with a gap were 0.2 to 1.1 eV too low; no alloy or metallic compound was checked, and of magnetic compounds only two oxides, whose O vacancies were 0.3 and 0.9 eV too high."}, "notes": ["Those differ slightly, which adds to the error of any difference between the runs, and can by itself fail a check.", "Only the neutral defect was calculated, though in a crystal with a gap a charged one may cost less.", "An element's sites are numbered in the order in which the structure lists them.", "The remaining notes are on the crystal's structure and ground state.", "In our tests on thirteen oxides of pentavalent V, the gap in r²SCAN was from 13% narrower than the measured one to 30% wider, and more often wider."], "caution": "The crystal's structure or ground state is in some doubt; see the notes after the results.", "values": {"formation_energy_with_its_atom_put_in_its_element_eV": null, "element_as": null, "change_of_net_moment_muB": null}, "structure": {"cell": {"a": 8.479, "b": 12.667, "c": 7.929}, "sites": [["Ba", "2a", 0, 0, 0], ["Ba", "4h", 0, 0.1638, 0.5], ["V", "4k", 0.25, 0.25, 0.9346], ["V", "8l", 0.176, 0.4265, 0.2599], ["O", "4j", 0, 0.5, 0.2464], ["O", "8l", 0.094, 0.2257, 0.8178], ["O", "8l", 0.1671, 0.001, 0.7005], ["O", "8l", 0.1686, 0.3402, 0.4124], ["O", "8l", 0.2244, 0.3668, 0.0615]], "relaxed_in": "r²SCAN", "starting_structure": "a calculated one from the Materials Project"}, "ground_state": {"method": "r²SCAN", "program": "dft", "energy_above_hull_meV_per_atom": 0, "magnetic_order": "none"}, "notes_on_the_results": {"notes": ["Its energy isn't settled. Of the 48 atoms over 5.0 Å away, it moves 1 by more than the 0.5 Å that is allowed. The largest such move is O's 0.56 Å, so the supercell may be too small for it, or the crystal unstable. In a supercell of 81 atoms that repeats every 11.0 Å, the calculation gave 10.46 eV for the vacancy on Ba1, against bcc Ba (space group Im-3m). A lone vacancy's energy in this crystal may be very different, so nothing here counts as a value. A learned potential (PET-OMat) gave DFT its first guess. Eight further starting structures for DFT had a new bond between two of the vacancy's anions. One of those gave the lowest form.", "The remaining notes are on the crystal's structure and ground state.", "Only estimates put some other structures of this formula higher, so one may still be lower. They rest partly on a stored DFT result in the DFT code's r²SCAN+rVV10, shifted by a fit to the scale of the DFT code's r²SCAN, and partly on a structure that a learned potential relaxed, and DFT didn't."]}, "run_times": {"this_property": ["The learned potential PET-OMat, relaxations of a supercell with a vacancy (80 atoms, 2 defect positions): 3.5 min on 16 vCPUs (AMD EPYC).", "r²SCAN relaxation in a fixed cell, 17 runs (9 k-points): from 50 s (80 atoms, 7 steps) to 5.3 min (80 atoms, spin-polarised, 17 steps) on 16 vCPUs, summing to 41 min.", "r²SCAN single point, 30 runs: from 39 s to 2.5 min (both of those: 80 atoms, 9 k-points, spin-polarised) on 16 vCPUs, summing to 35 min.", "r²SCAN single point, 2 runs (27 atoms): 26 s (27 k-points) and 50 s (54 k-points) on 4 vCPUs (AMD EPYC).", "r²SCAN single point, 8 runs (80 atoms, 9 k-points, spin-polarised): 2.8 to 9.8 min each on 16 vCPUs (AMD EPYC), summing to 39 min.", "Together these used 32 vCPU-hours.", "Its runs, timed or not, include those on the perfect crystal, but not any shared ones behind its element's energy."]}}